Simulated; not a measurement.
{"formula": "C12H9ClN2O4S", "space_group": "Cc", "property": "electric field gradients and quadrupole couplings", "method": {"name": "r²SCAN+rVV10", "program": "dft", "known_error": "In our tests on 74 crystals, 83 quadrupole couplings of various elements lay typically 10% from the measured ones, and within 25% four times in five, though small ones can be far off."}, "notes": ["The gradients are for atoms at rest. Vzz is the tensor's principal value of largest size. A coupling is the size of eQVzz/h, for the isotope's tabulated quadrupole moment Q (Stone, IAEA, INDC(NDS)-0833, 2021). A site's number counts its element's sites in the structure's order.", "Our tests had no ²H, and no ¹⁴N in a molecule. Where water or a CH₃, NH₃ or NH₄ group turns, a measured coupling is an average, and can be far smaller.", "The remaining notes are on the crystal's structure and ground state.", "In a crystal of molecules, the gap in r²SCAN+rVV10 was typically 35 to 45% narrower than by G₀W₀ in our tests."], "values": {"sites": {"C1": {"Vzz_1e21_V_per_m2": 2.64, "asymmetry": 0.24}, "C2": {"Vzz_1e21_V_per_m2": 3.02, "asymmetry": 0.22}, "C3": {"Vzz_1e21_V_per_m2": 2.96, "asymmetry": 0.1}, "C4": {"Vzz_1e21_V_per_m2": 3.4, "asymmetry": 0.27}, "C5": {"Vzz_1e21_V_per_m2": -2.32, "asymmetry": 0.41}, "C6": {"Vzz_1e21_V_per_m2": -3.49, "asymmetry": 0.55}, "C7": {"Vzz_1e21_V_per_m2": -2.81, "asymmetry": 0.36}, "C8": {"Vzz_1e21_V_per_m2": -3.17, "asymmetry": 0.54}, "C9": {"Vzz_1e21_V_per_m2": 3.17, "asymmetry": 0.28}, "C10": {"Vzz_1e21_V_per_m2": 2.51, "asymmetry": 0.19}, "C11": {"Vzz_1e21_V_per_m2": 2.73, "asymmetry": 0.13}, "C12": {"Vzz_1e21_V_per_m2": 3.26, "asymmetry": 0.21}, "H1": {"Vzz_1e21_V_per_m2": 2.9, "asymmetry": 0.07, "isotope": "2H", "quadrupole_coupling_size_MHz": 0.2, "highest_NQR_line_MHz": 0.154}, "H2": {"Vzz_1e21_V_per_m2": 2.93, "asymmetry": 0.03, "isotope": "2H", "quadrupole_coupling_size_MHz": 0.203, "highest_NQR_line_MHz": 0.154}, "H3": {"Vzz_1e21_V_per_m2": 2.86, "asymmetry": 0.04, "isotope": "2H", "quadrupole_coupling_size_MHz": 0.198, "highest_NQR_line_MHz": 0.15}, "H4": {"Vzz_1e21_V_per_m2": 2.84, "asymmetry": 0.06, "isotope": "2H", "quadrupole_coupling_size_MHz": 0.196, "highest_NQR_line_MHz": 0.15}, "H5": {"Vzz_1e21_V_per_m2": 2.9, "asymmetry": 0.05, "isotope": "2H", "quadrupole_coupling_size_MHz": 0.201, "highest_NQR_line_MHz": 0.153}, "H6": {"Vzz_1e21_V_per_m2": 2.88, "asymmetry": 0.06, "isotope": "2H", "quadrupole_coupling_size_MHz": 0.199, "highest_NQR_line_MHz": 0.152}, "H7": {"Vzz_1e21_V_per_m2": 3.2, "asymmetry": 0.18, "isotope": "2H", "quadrupole_coupling_size_MHz": 0.221, "highest_NQR_line_MHz": 0.176}, "H8": {"Vzz_1e21_V_per_m2": 2.85, "asymmetry": 0.07, "isotope": "2H", "quadrupole_coupling_size_MHz": 0.197, "highest_NQR_line_MHz": 0.151}, "H9": {"Vzz_1e21_V_per_m2": 2.84, "asymmetry": 0.06, "isotope": "2H", "quadrupole_coupling_size_MHz": 0.197, "highest_NQR_line_MHz": 0.15}, "O1": {"Vzz_1e21_V_per_m2": -22.3, "asymmetry": 0.64, "isotope": "17O", "quadrupole_coupling_size_MHz": 13.8, "highest_NQR_line_MHz": 3.87}, "O2": {"Vzz_1e21_V_per_m2": 11.7, "asymmetry": 0.13, "isotope": "17O", "quadrupole_coupling_size_MHz": 7.26, "highest_NQR_line_MHz": 2.17}, "O3": {"Vzz_1e21_V_per_m2": -22.4, "asymmetry": 0.63, "isotope": "17O", "quadrupole_coupling_size_MHz": 13.9, "highest_NQR_line_MHz": 3.9}, "O4": {"Vzz_1e21_V_per_m2": 12.0, "asymmetry": 0.16, "isotope": "17O", "quadrupole_coupling_size_MHz": 7.41, "highest_NQR_line_MHz": 2.21}, "N1": {"Vzz_1e21_V_per_m2": -9.68, "asymmetry": 0.33, "isotope": "14N", "quadrupole_coupling_size_MHz": 4.79, "highest_NQR_line_MHz": 3.99}, "N2": {"Vzz_1e21_V_per_m2": -2.39, "asymmetry": 0.06, "isotope": "14N", "quadrupole_coupling_size_MHz": 1.18, "highest_NQR_line_MHz": 0.904}, "S": {"Vzz_1e21_V_per_m2": 3.26, "asymmetry": 0.2, "isotope": "33S", "quadrupole_coupling_size_MHz": 5.46, "highest_NQR_line_MHz": 2.75}, "Cl": {"Vzz_1e21_V_per_m2": 35.1, "asymmetry": 0.1, "Vzz_axis": "towards a neighbouring C", "isotope": "35Cl", "quadrupole_coupling_size_MHz": 69.3, "highest_NQR_line_MHz": 34.7}}}, "structure": {"cell": {"a": 4.984, "b": 12.88, "c": 19.222, "beta": 96.99}, "sites": [["C", "4a", 0, 0.0237, 0], ["C", "4a", 0.0129, 0.0391, 0.7583], ["C", "4a", 0.0449, 0.116, 0.966], ["C", "4a", 0.0923, 0.0437, 0.2198], ["C", "4a", 0.1324, 0.1359, 0.7515], ["C", "4a", 0.15, 0.0637, 0.4872], ["C", "4a", 0.2366, 0.1198, 0.9192], ["C", "4a", 0.2898, 0.0277, 0.176], ["C", "4a", 0.326, 0.1516, 0.7062], ["C", "4a", 0.3492, 0.0599, 0.4425], ["C", "4a", 0.3902, 0.0323, 0.908], ["C", "4a", 0.4071, 0.0685, 0.6679], ["H", "4a", 0.0409, 0.4639, 0.372], ["H", "4a", 0.0056, 0.1194, 0.2251], ["H", "4a", 0.0575, 0.4214, 0.1324], ["H", "4a", 0.3489, 0.4802, 0.5358], ["H", "4a", 0.3617, 0.4722, 0.2935], ["H", "4a", 0.414, 0.2272, 0.7004], ["H", "4a", 0.4646, 0.2282, 0.8724], ["H", "4a", 0.4693, 0.1279, 0.4344], ["H", "4a", 0.4307, 0.3152, 0.4759], ["O", "4a", 0.078, 0.3939, 0.6065], ["O", "4a", 0.1444, 0.334, 0.7833], ["O", "4a", 0.2582, 0.1992, 0.1411], ["O", "4a", 0.2927, 0.2788, 0.3266], ["N", "4a", 0.2705, 0.2141, 0.8819], ["N", "4a", 0.3811, 0.1173, 0.1384], ["S", "4a", 0.0639, 0.2359, 0.8096], ["Cl", "4a", 0.0848, 0.1793, 0.5282]], "relaxed_in": "r²SCAN+rVV10", "starting_structure": "a measured one from the Crystallography Open Database"}, "ground_state": {"method": "r²SCAN+rVV10", "program": "dft", "energy_above_hull_meV_per_atom": 394, "magnetic_order": "none"}, "notes_on_the_results": {"notes": ["Among the atoms of Cl, Vzz lies along 2 different directions.", "By Löwdin's projections, Cl's p orbital along the axis of Vzz holds 1.26 electrons, and the two across it 1.93 each on average. These counts move charge from anions to cations, so they compare only between sites with like neighbours, and to about 0.03 electron. In our tests such counts followed large changes of a gradient, but not always those of about 10%.", "The remaining notes are on the crystal's structure and ground state.", "Its volume ends 7% smaller than in the measured structure from which it began. The calculation leaves out thermal and zero-point expansion."]}, "run_times": {"this_property": ["r²SCAN+rVV10 single point with electric field gradients (58 atoms, 75 k-points): 35 s on 16 vCPUs (AMD EPYC).", "r²SCAN+rVV10 single point (58 atoms, 75 k-points): 34 s on 16 vCPUs (AMD EPYC).", "Together these used 18 vCPU-minutes."]}}